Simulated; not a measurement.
{"formula": "Pd5AlSe", "space_group": "P4/mmm", "property": "optical response and colour of a metal", "method": {"name": "r²SCAN", "program": "dft", "known_error": "In our tests on 21 metals, its reflectance near 633 nm missed the measured one by 4 percentage points in the median, but by 19 to 28 in copper, TiN and AuAl₂, and in an earlier test by 38 in VN."}, "notes": ["The spectrum is that of independent particles, without local fields or spin–orbit coupling. The free electrons' damping isn't calculated, but taken as 0.1 eV. The transitions between bands are smeared by 0.1 eV, and their lifetimes, which would smooth peaks and dips, are left out.", "A reflectance is a flat surface's at normal incidence, and the colour is that of its mirror reflection in daylight. They and ε are means over polarisations. The film is free-standing and has that mean ε, and the sunlight is AM1.5G. The sphere is far smaller than the wavelength, and a value for a range is a mean over photon energy.", "The lowest plasmon is taken as the first energy at which ε₁ rises through zero with an ε₂ under 2, or under 5 if that zero is sharp. The strongest peak of energy loss can lie far higher. Over 8 eV ε₁ often grazes zero, so the plasmon can be many eV wide, and another zero could have counted. Its energy hasn't been tested against measurement."], "values": {"unscreened_plasma_energy_of_free_electrons_eV": 3.28, "least_unscreened_plasma_energy_over_polarisations_eV": 3.23, "polarisation_of_plasmon_and_onset": "none, as they are those of the mean ε", "lowest_plasmon_eV": 15.06, "interband_onset_eV": null, "reflectance_percent": {"450 nm": 56, "550 nm": 59, "633 nm": 67, "650 nm": 68}, "permittivity_at_633_nm": {"ε1": -11, "ε2": 22}, "interband_ε2": {"0.5 eV": 51, "0.75 eV": 35, "1 eV": 44, "1.25 eV": 44, "1.5 eV": 46, "2 eV": 20, "3 eV": 11, "5 eV": 5.3}, "plasmonic_quality_−ε1/ε2_at_633_nm": 0.52, "colour_CIELAB": {"L*": 82, "a*": 3, "b*": 4, "C*": 5}, "sunlight_absorbed_by_an_opaque_piece_percent": 38, "daylight_through_a_10_nm_film_percent": 24, "width_of_hyperbolic_range_eV": 0.0, "absorption_of_a_small_sphere_in_water_um2_per_um3": {"400 to 700 nm": 17, "700 to 1350 nm": 3.2}, "mean_interband_ε2_from_800_to_2500_nm": 43}, "structure": {"cell": {"a": 3.983, "c": 6.949}, "sites": [["Pd", "1a", 0, 0, 0], ["Pd", "4i", 0, 0.5, 0.2647], ["Al", "1c", 0.5, 0.5, 0], ["Se", "1b", 0, 0, 0.5]], "relaxed_in": "r²SCAN", "starting_structure": "a guess, made by putting other elements into another crystal's structure, and relaxing or resizing it with learned potentials"}, "ground_state": {"method": "r²SCAN", "program": "dft", "energy_above_hull_meV_per_atom": 14, "magnetic_order": "none"}, "notes_on_the_results": {"notes": ["The free electrons' plasma energy is 3.28 eV (3.2 across c and 3.4 along c). The mean ε₁ first rises through zero at 0.39 eV, but with an ε₂ of 52 that is too damped to count as a plasmon. The lowest zero that is sharp, or has little loss, is the plasmon at 15.06 eV.", "Up to 8 eV, the mean ε₂ of the transitions between bands has local peaks of 52 at 0.5 eV and 46 at 1.4 eV. It is already over 1 at 0.3 eV, the lowest energy that is looked at, so no onset is given. A clear window, in which it stays under 1 just above the plasmon, is looked for only where the plasmon lies under 5 eV.", "The absorption of a small sphere of it in water has no strong, clear peak between 0.5 and 5 eV, but rises to 63 μm² per μm³ by 5 eV. The sphere's plasmon needs ε₁ near −3.5 and a small ε₂.", "From 7.43 eV to 7.96 eV, ε₁ is negative for one polarisation and positive for another, and that is the widest of several such stretches. But to count as hyperbolic it has to be larger in size than ε₂ in both, and no such range is 0.05 eV wide. Within that stretch it comes nearest at 7.68 eV, where ε is 0.40 + 4.1i across c and −0.29 + 4.6i along c."]}, "run_times": {"this_property": ["r²SCAN single point with independent-particle optics (7 atoms, 512 k-points, 115 bands, k·p interpolation between the k-points): 79 s on 4 vCPUs (AMD EPYC)."]}}